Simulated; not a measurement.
{"formula": "La2S3", "space_group": "Pnma", "property": "refractive index and optical absorption", "method": {"name": "r²SCAN+rVV10 by independent particles, moved to HSE06's gap, without excitons, local fields, phonons or spin–orbit coupling", "program": "dft", "known_error": "In our tests on 54 crystals with direct gaps over 1.2 eV, it missed the refractive index measured below the gap by 3% on average, while Abbe numbers were about a quarter too high, and absorption near the edge was often only half the measured."}, "notes": ["r²SCAN+rVV10 misplaces the f levels of La, so the transitions from or to them are unreliable.", "The onsets share the error of HSE06's gap. In our tests on 150 semiconductors to which it gave 1 to 4 eV, HSE06 missed the measured gap by 0.3 eV on average, and was up to about 1 eV too narrow in ionic ones.", "The remaining notes are on the crystal's structure and ground state.", "The gap in r²SCAN+rVV10 is typically 20 to 30% too narrow, by our tests."], "caution": "Some of these results are doubtful; see the notes after them.", "values": {"refractive_index_at_long_wavelengths": 2.6, "electronic_permittivity": 6.76, "refractive_index_at_589_nm": 2.83, "refractive_index_at_589_nm_by_polarisation": {"along a": 2.79, "along b": 2.81, "along c": 2.89}, "birefringence_at_long_wavelengths": 0.036, "birefringence_at_589_nm": 0.099, "abbe_number": null, "onset_of_direct_absorption_at_1_per_μm_eV": 2.49, "onset_above_band_gap_eV": 0.76, "onset_of_direct_absorption_at_10_per_μm_eV": 3.18, "direct_absorption_at_589_nm_per_μm": 0.085, "efficiency_of_an_ideal_solar_cell_0.5_μm_thick_by_direct_absorption_percent": 11.4}, "measured": ["Measured on La2S3 (γ, Th3P4-defect structure, I-43d): electronic permittivity 7.", "Measured on La2S3 (phase not stated): refractive index 2.85 (at 589 nm, only one index listed).", "Measured on La2S3 (γ, Th3P4-defect structure, I-43d): refractive index 2.8 (at 550 nm).", "Measured on La2S3 (phase not stated): refractive index 2.85 (at 589 nm)."], "structure": {"cell": {"a": 7.588, "b": 4.15, "c": 15.844}, "sites": [["La", "4c", 0.145, 0.25, 0.2045], ["La", "4c", 0.2645, 0.25, 0.9558], ["S", "4c", 0.0103, 0.25, 0.3903], ["S", "4c", 0.1463, 0.25, 0.7802], ["S", "4c", 0.3714, 0.25, 0.567]], "relaxed_in": "r²SCAN+rVV10", "starting_structure": "a measured one from the Crystallography Open Database"}, "ground_state": {"method": "r²SCAN+rVV10", "program": "dft", "energy_above_hull_meV_per_atom": 0, "magnetic_order": "none"}, "notes_on_the_results": {"notes": ["Every transition is moved up by 0.45 eV, which makes the least direct gap 1.73 eV, as in HSE06. That is also its band gap.", "The transition across r²SCAN+rVV10's least direct gap, at Γ, is forbidden or nearly so: its Kane energy 2|p|²/m is under 0.01 eV. The first transition at that point whose mean Kane energy is 1 eV or more lies 1.47 eV higher.", "Direct absorption that is under 1 per μm, but can still matter in a thick piece, begins at the least direct gap of 1.73 eV.", "Some polarisation reaches 1 per μm at 2.14 eV, and at 2.68 eV all of them do, a spread of 0.54 eV. By axis, it is first reached at 2.54 eV along a, 2.68 eV along b and 2.14 eV along c.", "Up to 9 eV, the mean ε₂, smoothed, has peaks of 8.5 at 4.8 eV and 9.8 at 6.5 eV.", "Light of 589 nm lies above the direct gap, so the index there is the real part of a complex one, which we haven't tested and which can change fast with the wavelength. The mean index rises by 0.2029 from 656 to 486 nm, for an Abbe number of 9.0, which doesn't count, since the crystal absorbs at or near those wavelengths.", "Sunlight (AM1.5G) offers 21.8 mA/cm² above the band gap of 1.73 eV, of which a film 500 nm thick on a mirror, with no reflection at its front, absorbs 8.8. With only the radiative loss of a perfect absorber with that gap, a film's efficiency would be 11.4%.", "The remaining notes are on the crystal's structure and ground state.", "Learned potentials relaxed some other structures of this formula and put them higher, and DFT didn't calculate them, so one may still be lower."]}, "run_times": {"this_property": ["HSE06 single point with band energies (20 atoms, 30 k-points, bands at 1 k-point): 2.5 min on 32 vCPUs (AMD EPYC).", "r²SCAN+rVV10 single point with independent-particle optics, 2 runs (20 atoms, 36 k-points): 44 s (1 k-point for the optics, 126 empty bands) and 13 min (187 empty bands) on 4 vCPUs (AMD EPYC).", "Together these used 2.2 vCPU-hours."]}}